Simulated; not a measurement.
{"material": "amorphous Si₅₉Sr₃₃Ca₈ oxide", "nominal_atomic_percent": {"Ca": 3.09, "O": 61.39, "Si": 22.78, "Sr": 12.74}, "how_its_cells_were_made": "The learned potential PET-MAD-S 1.6 cooled 6 melts of about 101 atoms (starting temperature 3700 to 4200 K) at 82 to 92 K/ps, with its pressure corrected to DFT's, to 45% of their starting temperature, and then to 300 K in a few ps. VASP, in r²SCAN+rVV10 without spin, then relaxed each glass's atoms and volume at 0 K. Springs kept the hot anions from pairing. So fast a quench leaves more disorder than a real glass has, and the composition may really crystallise or unmix.", "cell": "Number 1 of 6. One cell's values scatter about the glass's.", "atoms_in_the_cell": {"Ca": 3, "O": 62, "Si": 23, "Sr": 13}, "structure": {"method": "A learned potential's quench, last relaxed in r²SCAN+rVV10 by our DFT code.", "cubic_cell_side_angstrom": 11.341, "positions_angstrom": {"Ca": [[4.0, 6.09, 10.95], [5.46, 4.96, 5.49], [11.06, 9.62, 5.11]], "O": [[9.01, 3.82, 4.98], [7.7, 6.79, 8.42], [5.86, 7.18, 10.17], [8.77, 9.47, 4.27], [5.15, 5.61, 3.25], [1.4, 1.07, 10.76], [3.11, 1.41, 8.87], [4.16, 0.87, 11.19], [4.63, 3.43, 9.59], [8.84, 2.35, 2.78], [7.27, 9.3, 9.34], [4.82, 10.02, 2.27], [8.97, 6.45, 0.09], [0.75, 7.12, 1.56], [2.41, 1.53, 5.63], [2.28, 9.95, 1.57], [2.76, 10.34, 9.78], [1.68, 3.7, 7.0], [3.42, 3.92, 4.9], [6.58, 2.97, 4.45], [11.17, 10.28, 10.72], [11.11, 4.57, 1.23], [7.13, 4.38, 9.75], [1.49, 8.95, 6.58], [0.93, 6.27, 6.94], [2.42, 1.9, 2.95], [0.22, 0.41, 1.65], [7.78, 4.43, 7.2], [3.32, 6.79, 8.92], [0.41, 4.67, 4.91], [11.21, 9.43, 2.59], [10.89, 0.41, 5.94], [6.72, 11.21, 0.39], [10.39, 4.42, 7.14], [5.36, 4.53, 0.5], [10.35, 8.13, 6.7], [4.2, 0.3, 4.25], [5.51, 5.43, 7.86], [6.48, 2.29, 11.15], [1.8, 5.75, 11.07], [9.65, 7.21, 2.58], [0.42, 8.19, 8.84], [2.09, 4.89, 2.27], [6.84, 11.2, 3.59], [7.12, 7.09, 2.0], [3.19, 8.45, 3.62], [9.61, 11.12, 8.12], [8.58, 8.94, 0.85], [9.02, 2.12, 7.11], [0.26, 7.5, 4.21], [9.92, 1.28, 11.19], [4.22, 2.82, 7.03], [3.85, 7.99, 0.96], [5.32, 1.3, 2.07], [1.55, 10.98, 3.9], [6.2, 9.9, 5.64], [8.2, 0.16, 5.82], [7.7, 4.66, 2.73], [7.14, 6.33, 4.66], [5.81, 1.33, 8.42], [5.39, 8.04, 7.76], [3.93, 6.61, 6.22]], "Si": [[6.53, 7.94, 8.93], [9.08, 3.64, 6.59], [5.87, 3.72, 10.6], [4.37, 6.7, 7.76], [11.29, 0.44, 11.3], [3.51, 8.96, 2.17], [9.52, 0.56, 6.73], [7.05, 5.3, 8.38], [6.71, 5.98, 3.15], [1.1, 5.48, 1.12], [0.53, 4.76, 6.49], [2.86, 3.05, 6.1], [5.65, 1.03, 0.48], [1.04, 10.55, 2.39], [11.18, 7.76, 2.72], [8.61, 7.4, 1.31], [4.48, 2.2, 8.53], [7.97, 3.33, 3.71], [7.55, 10.27, 4.89], [5.31, 11.34, 3.06], [2.61, 0.9, 4.14], [2.86, 0.51, 10.23], [0.5, 7.83, 7.28]], "Sr": [[8.99, 4.0, 0.52], [6.13, 8.88, 0.42], [8.87, 11.17, 1.96], [2.39, 6.22, 4.29], [7.86, 0.42, 9.57], [3.96, 9.05, 5.84], [4.13, 3.61, 2.47], [9.56, 8.39, 9.78], [0.74, 10.73, 8.26], [1.84, 8.28, 10.69], [9.43, 6.61, 5.12], [6.01, 1.22, 6.01], [0.24, 3.11, 3.08]]}}, "density": {"method": "The volume that VASP's r²SCAN+rVV10 gave after the learned potential's quench.", "known_error": "It was 4% from the measured density (root mean square) in 45 oxide glasses and dense films.", "g_per_cm3": 3.3}, "thermal_conductivity": {"method": "Calculated by the harmonic theory of Allen and Feldman, in r²SCAN+rVV10 without spin, by our plane-wave PAW DFT code. That relaxed the cell's atoms again at its volume, to 0.003 eV/Å, and found its force constants by perturbation theory, at 500 eV and Γ. They were interpolated to 4×4×4 wavevectors, with the long-ranged forces of the Born charges. A mode's diffusivity sums its couplings to the others by the heat flux, and we gave that sum's delta function a Gaussian's standard deviation of 1.2 meV, which is four spacings of the lower half of the modes. The modes have Bose–Einstein statistics, and the structure is frozen at every temperature. Anharmonicity, the long free paths of sound waves, any electrons' heat and a film's interfaces are left out.", "known_error": "It usually reads low, and it failed its check on films. For about 55 bulk oxide glasses at room temperature, it gave a median 0.8 of the measured value, and 0.65 to 1.1 for eight in ten. About a quarter of those were measured as diffusivities, which we multiplied by our own heat capacities. For 19 oxide and nitride films the median was 0.8 too, but that range was 0.5 to 1.6, and it predicted the changes between one laboratory's films no better than assuming none. In–Zn and In–Ga–Zn oxides read 0.45 to 0.75, and no oxide of Hf or Zr could be checked. Other temperatures are nearly unchecked, and the cold values can be much lower still, as Si₃N₄'s was at 100 K.", "at_300_k_w_per_m_k": 0.601, "along_x_y_and_z_at_300_k_w_per_m_k": [0.627, 0.569, 0.605], "by_temperature_w_per_m_k": {"100 K": 0.352, "150 K": 0.453, "200 K": 0.519, "250 K": 0.566, "300 K": 0.601, "400 K": 0.649, "500 K": 0.68, "600 K": 0.7}}, "dielectric_response": {"method": "Perturbation theory in r²SCAN+rVV10 by our DFT code, on a shifted 2×2×2 mesh, with the ions' part from the harmonic modes at Γ. One soft mode can dominate that part in a cell.", "known_error": "These weren't themselves checked against measurements. In 356 oxide cells both constants were a median 2% above those of a method in VASP, whose static constant erred by about 25% against measured oxides. That one was 1.6 to 1.8 times too high for five of nine films with much La or Zr, and only 0.4 to 0.6 of the four highest measured constants, those of Nb₂O₅, SrTa₂O₆, LaLuO₃ and a bismuth borate.", "electronic_dielectric_constant": 2.61, "static_dielectric_constant": 8.41, "mean_born_charges_e": {"Ca": 2.29, "O": -1.75, "Si": 3.06, "Sr": 2.42}}, "run_times": ["r²SCAN+rVV10 relaxation, perturbation theory with a field and Allen–Feldman sums in our DFT code (101 atoms): 557 s on 16 vCPUs (AMD EPYC)."]}